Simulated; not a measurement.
{"subject": "Diffusion of one Mg adatom on Si(111), with one F on each top Si atom", "series": ["Adatoms on Si(111), with one F on each top Si atom, in which the adatom changes"], "substrate": "The cell has F₉H₉Si₅₄ and one adatom, in 11.53 × 11.53 Å at 120°, and is 25.6 Å high. The slab was cut from the bulk crystal, with 3 bilayers and an H-capped back. The lowest bilayer and its H are held. Its lattice constants are r²SCAN+rVV10's. The full, ordered layer is an idealised ending. The clean slab was relaxed in each semilocal method, also from one random shake, which found nothing lower by over 0.02 eV.", "method": {"r²SCAN+rVV10": "Plane-wave PAW in the DFT code, with a cutoff of 570 eV (the middle of a smooth one), 2 × 2 k-points centred on Γ, Gaussian smearing of 0.01 eV extrapolated to zero, and a dipole correction. Spin is collinear, with a free moment. Each site and saddle is converged to 0.03 eV/Å on DFT's own forces, and each saddle's DFT curvature along its path is negative or nearly zero, unless a doubt says otherwise. Forces had an SCF tolerance of 1e-6 eV an atom, which is looser than the default. Each energy had the default, and the program's search for lower electronic states.", "rev-vdW-DF2": "Converged in the same way in the same cell, with a cutoff of 510 eV. Its points began at r²SCAN+rVV10's, and it had no search of its own for other sites or paths.", "PBEsol": "Converged in the same way in the same cell, with a cutoff of 510 eV. r²SCAN+rVV10's points didn't give its barriers, so it had a search of its own, from those paths.", "HSE06+D3(BJ)": "Single points on r²SCAN+rVV10's structures, at 510 eV, with the search for lower electronic states. D3 has its published weights, under which its coefficients can jump along a path, so the barriers are HSE06's without it. Only each route's highest saddle was repeated.", "search": "The learned potential PET-MAD-S v1.6.0, corrected to this case's 28 r²SCAN+rVV10 points, proposed the structures. From 8 unlike places it found 4 sites and traced 4 paths between sites. Exchange with the surface's atoms isn't covered. Every energy here is DFT's, but which sites a saddle joins, and the stability of each point in other directions, rest on that corrected potential. Two uncorrected potentials also relaxed starts on and between the surface's caps. DFT tried 3 proposals of theirs, which gave no site under the lowest until then. Routes that stop at a minimum beneath the surface weren't sought.", "left_out": "The energies have no zero-point or thermal part, and no spin–orbit coupling. The cell is neutral, and the surface has no defects but those named."}, "known_errors": ["Against 87 measured barriers on flat faces, mostly of metals, r²SCAN+rVV10's median error is 26% (0.08 eV), more often too high than too low, which misses our mark of 20%. Between cases that share an adatom or a substrate and differ by over 0.1 eV, it has the right order in 169 of 186 pairs, with a mean error of 47% of the mean difference. The measurements have errors too, and those of different laboratories sometimes differ severalfold. Only 9 of them aren't on metals (Ge(001), Si(001), TiO2(110), graphene), and there the median error is 31% (0.09 eV), or 26% in PBEsol.", "Against 26 measured adsorption energies of metal atoms, nearly all on metals, r²SCAN+rVV10's median error is 26% (0.53 eV; always guessing the measured median gives 15%), and it binds too strongly in 21. That misses our mark of 10%.", "A harder search from other starts, begun on another potential, was made for 19 random cases of this sort (4 slower ones, on the less symmetric faces above all, had not ended, and may do worse). It changed 1 of 18 barriers by over 0.03 eV (+0.12 eV), and 3 more had a value in only one of the searches. Rearranged structures are only met by chance, and it met one over 0.1 eV below the usual search's lowest in 4 of those cases. In one its lowest site was 0.1 eV (3%) lower.", "Thicker or wider slabs of this sort weren't tried with an adatom."], "meanings": "An adsorption energy is from the clean slab and the free atom, and is negative where the atom binds. A barrier for hopping is the highest saddle on the lowest route that was found from the adatom's lowest site to a copy of it, less that site's energy. A structure counts as rearranged, and not as a site, if an atom of the slab has left its place, or if the adatom lies over 2 Å below where it would touch the slab from above (by covalent radii). The capping F isn't counted in that height, so a site may lie between the caps or under them. At a site no such F has come off the slab.", "doubts": ["Some of these results are doubtful; see the notes after them."], "energies_eV": {"barrier for hopping, in the easiest direction": {"r²SCAN+rVV10": 0.226, "rev-vdW-DF2": 0.207, "PBEsol": 0.445, "HSE06": 0.164}, "adsorption energy": {"r²SCAN+rVV10": -0.949, "rev-vdW-DF2": -0.743, "PBEsol": -1.119, "HSE06+D3(BJ)": -0.726}}, "agreement_between_methods": ["The barrier for hopping spans 0.281 eV among these 4 methods, or 108% of their mean size.", "The adsorption energy spans 0.393 eV among these 4 methods, or 44% of their mean size.", "They agree on the sign of each energy that more than one of them gives."], "rates_per_second": {"about": "At 25, 100, 250 and 400 °C, for crossing one copy of that saddle from the site that its barrier counts from, by transition-state theory with no tunnelling or recrossing. Every method takes r²SCAN+rVV10's prefactors, which treat the adatom alone, on a held slab, as a quantum harmonic oscillator. The prefactors haven't been checked against measurements, and an error of 0.1 eV in a barrier changes a rate 49-fold at 25 °C and 5.6-fold at 400 °C.", "hopping, in the easiest direction": {"prefactor": "4.6e12, 4.6e12, 4.5e12, 4.5e12 (from vibrations of 5.7, 6.3 and 6.3 THz at the site, and 6.8 and 7.3 THz across the saddle)", "note": "The barrier is under 3 kT from 400 °C in HSE06. The motion is then no longer by separate hops, and the rate is only a scale.", "r²SCAN+rVV10": "6.9e8, 4.0e9, 3.0e10, 9.2e10", "rev-vdW-DF2": "1.5e9, 7.3e9, 4.6e10, 1.3e11", "PBEsol": "1.4e5, 4.5e6, 2.3e8, 2.1e9", "HSE06": "7.7e9, 2.8e10, 1.2e11, 2.7e11", "fastest_over_slowest": "5.6e4, 6.2e3, 5.1e2, 1.3e2"}}, "routes_in_r²SCAN+rVV10": {"barrier for hopping, in the easiest direction": "Routes of this height span the whole plane. On the corrected potential one of them has 2 moves, of 2.2 and 2.2 Å, and advances by (-1.9, -3.3) Å."}, "sites_and_saddles_in_r²SCAN+rVV10": {"lowest site": {"nearest_neighbours_A": "3 F at 2.05", "height_over_the_clean_slab's_outermost_atom_A": 0.93, "most_displaced_atom_of_the_slab": "F, by 0.46 Å", "adatom's_Hirshfeld_moment_muB": 0.72, "highest_filled_and_lowest_empty_level_at_the_sampled_k_points_from_the_vacuum_eV": {"HSE06+D3(BJ)": [-4.56, -4.42]}, "atoms_around_the_adatom_A": "Mg 0.00 0.00 0.00; F -1.53 -0.89 -1.02; F 0.00 1.77 -1.02; F 1.54 -0.89 -1.02; Si -1.87 -1.08 -2.69; Si 0.00 2.16 -2.69; Si 1.87 -1.08 -2.69; Si 0.00 0.00 -3.56"}, "saddle of the hop": {"energy_over_the_lowest_site_eV": 0.226, "nearest_neighbours_A": "2 F at 2.00", "height_over_the_clean_slab's_outermost_atom_A": 1.14, "most_displaced_atom_of_the_slab": "F, by 0.35 Å", "adatom's_Hirshfeld_moment_muB": 0.81, "highest_filled_and_lowest_empty_level_at_the_sampled_k_points_from_the_vacuum_eV": {"HSE06+D3(BJ)": [-4.35, -4.22]}, "adatom's_rough_share_of_the_motion_along_the_path": 0.91, "atoms_around_the_adatom_A": "Mg 0.00 0.00 0.00; F 0.85 1.34 -1.22; F -0.73 -1.41 -1.22; F -2.60 1.50 -1.17; F 2.77 -1.60 -1.19; Si -0.86 -1.67 -2.92; Si 1.02 1.58 -2.92; Si 1.07 -0.62 -3.67"}, "other site 1": {"energy_over_the_lowest_site_eV": 0.031, "nearest_neighbours_A": "3 F at 1.92, 1 Si at 2.67", "height_over_the_clean_slab's_outermost_atom_A": 0.09, "most_displaced_atom_of_the_slab": "F, by 0.32 Å", "adatom's_Hirshfeld_moment_muB": 0.0, "highest_filled_and_lowest_empty_level_at_the_sampled_k_points_from_the_vacuum_eV": {"r²SCAN+rVV10": [-3.92, -3.8]}, "atoms_around_the_adatom_A": "Mg 0.00 0.00 0.00; F 0.00 1.91 -0.18; F 1.66 -0.96 -0.18; F -1.66 -0.96 -0.18; Si 0.00 0.00 -2.67; Si 1.93 -1.11 -1.94; Si 0.00 2.23 -1.94; Si -1.93 -1.11 -1.94"}, "other site 2": {"energy_over_the_lowest_site_eV": 0.033, "nearest_neighbours_A": "3 F at 2.05", "height_over_the_clean_slab's_outermost_atom_A": 0.96, "most_displaced_atom_of_the_slab": "F, by 0.46 Å", "adatom's_Hirshfeld_moment_muB": 0.74, "cell's_moment_muB": 1.5, "atoms_around_the_adatom_A": "Mg 0.00 0.00 0.00; F -1.53 0.88 -1.04; F 1.53 0.88 -1.04; F 0.00 -1.77 -1.04; Si -1.86 1.08 -2.71; Si 1.87 1.08 -2.71; Si 0.00 -2.15 -2.71; Si 0.00 2.25 -3.45; Si -1.95 -1.13 -3.45; Si 1.95 -1.13 -3.45"}, "other site 3": {"energy_over_the_lowest_site_eV": 0.083, "nearest_neighbours_A": "3 F at 1.94, 2 Si at 2.82, 1 Si at 2.83", "height_over_the_clean_slab's_outermost_atom_A": -0.13, "most_displaced_atom_of_the_slab": "F, by 0.30 Å", "adatom's_Hirshfeld_moment_muB": 0.0, "highest_filled_and_lowest_empty_level_at_the_sampled_k_points_from_the_vacuum_eV": {"r²SCAN+rVV10": [-4.2, -4.07]}, "atoms_around_the_adatom_A": "Mg 0.00 0.00 0.00; F 0.00 -1.94 0.03; F 1.68 0.97 0.03; F -1.68 0.97 0.03; Si 1.93 1.12 -1.73; Si 0.00 -2.24 -1.73; Si -1.94 1.12 -1.72; Si 1.94 -1.12 -2.35; Si 0.00 2.24 -2.35; Si -1.95 -1.12 -2.35"}}, "in_the_other_searches": {"PBEsol": {"lowest site": {"nearest_neighbours_A": "3 F at 1.93, 1 Si at 2.67", "size_of_the_adatom's_moment_muB": 0.0}, "saddle of the easiest hop": {"nearest_neighbours_A": "2 F at 2.01", "size_of_the_adatom's_moment_muB": 0.74}}}, "clean_surface": {"band_edges_on_a_Γ_centred_3x3_mesh_from_the_vacuum_eV": {"r²SCAN+rVV10": [-6.69, -5.53], "HSE06+D3(BJ)": [-7.07, -5.48]}, "the_same_at_the_k_points_of_the_adatom's_runs,_which_can_miss_the_edges": {"r²SCAN+rVV10": [-6.69, -5.53], "HSE06+D3(BJ)": [-7.07, -5.47]}}, "free_atom": {"moment_muB": {"r²SCAN+rVV10": 0.0, "rev-vdW-DF2": 0.0, "PBEsol": 0.0, "HSE06+D3(BJ)": 0.0}}, "notes_on_the_results": {"doubts": ["In r²SCAN+rVV10 the other site 2 has partly filled or nearly touching levels, so the energy and moment there may depend on the cell and the k-mesh, and no polaron was sought.", "For the lowest site and saddle of the hop, the program warned in HSE06+D3(BJ) that the gap may close between the k-points."]}, "run_times": ["r²SCAN+rVV10 relaxation of a clean slab (72 atoms): 74 s on 16 vCPUs (AMD EPYC).", "search for sites and paths on the learned potential PET-MAD-S v1.6.0 (73 atoms): 121 s on 8 vCPUs (AMD EPYC).", "r²SCAN+rVV10 single points that steer the search in the DFT code, 10 runs (73 atoms): 9 to 27 s each on one H100.", "search for sites and paths on the learned potential PET-MAD-S v1.6.0, corrected to the DFT points so far, 8 runs (73 atoms): 73 to 382 s each on 8 vCPUs (AMD EPYC, Intel Xeon).", "r²SCAN+rVV10 points that settle a minimum, and its search for lower states, in the DFT code, 6 runs (73 atoms): 28 to 41 s each on one H100.", "r²SCAN+rVV10 points that settle a saddle, and its search for lower states, in the DFT code (73 atoms): 39 s on one H100.", "search for sites between the caps, on the learned potential PET-MAD-S v1.6.0 (73 atoms): 46 s on 16 vCPUs (AMD EPYC).", "search for sites between the caps, on the learned potential PET-OMat-S v1.0.0 (73 atoms): 30 s on 16 vCPUs (Intel Xeon).", "r²SCAN+rVV10 single point of a clean slab, with the search for lower states, in the DFT code (72 atoms): 52 s on 16 vCPUs (AMD EPYC).", "r²SCAN+rVV10 states of a free atom in the DFT code (1 atoms): 65 s on 8 vCPUs (AMD EPYC).", "r²SCAN+rVV10 single point of a clean slab, for its band edges, in the DFT code (72 atoms): 9 s on one H200.", "r²SCAN+rVV10 single points for the adatom's vibrations in the DFT code, 2 runs (73 atoms): 22 to 24 s each on one H100.", "rev-vdW-DF2 relaxation of a clean slab, 2 runs (72 atoms): 16 to 64 s each on 16 vCPUs (AMD EPYC).", "rev-vdW-DF2 single point of a clean slab, with the search for lower states, in the DFT code (72 atoms): 41 s on 16 vCPUs (AMD EPYC).", "rev-vdW-DF2 states of a free atom in the DFT code (1 atoms): 17 s on 8 vCPUs (AMD EPYC).", "rev-vdW-DF2 points that settle a minimum, and its search for lower states, in the DFT code, 3 runs (73 atoms): 28 to 32 s each on one H100.", "rev-vdW-DF2 points that settle a saddle, and its search for lower states, in the DFT code (73 atoms): 30 s on one H100.", "PBEsol relaxation of a clean slab, 2 runs (72 atoms): 12 to 57 s each on 16 vCPUs (AMD EPYC).", "PBEsol single point of a clean slab, with the search for lower states, in the DFT code (72 atoms): 44 s on 16 vCPUs (AMD EPYC).", "PBEsol states of a free atom in the DFT code (1 atoms): 8 s on 8 vCPUs (AMD EPYC).", "PBEsol points that settle a minimum, and its search for lower states, in the DFT code, 4 runs (73 atoms): 21 to 36 s each on one H100.", "PBEsol points that settle a saddle, and its search for lower states, in the DFT code (73 atoms): 32 s on one H100.", "PBEsol single points that steer the search in the DFT code, 3 runs (73 atoms): 13 to 15 s each on one H100.", "HSE06+D3(BJ) single point of a clean slab, with the search for lower states, in the DFT code (72 atoms): 25 s on one H200.", "HSE06+D3(BJ) states of a free atom in the DFT code (1 atoms): 50 s on 8 vCPUs (AMD EPYC 9755).", "HSE06+D3(BJ) single point of a clean slab, for its band edges, in the DFT code (72 atoms): 13 s on one H200.", "HSE06+D3(BJ) single points, with the search for lower states, in the DFT code (73 atoms): 72 s on one H100."]}